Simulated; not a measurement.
{"material": "amorphous Sc₀.₈Si₀.₂O₁.₆ on Si", "family": "amorphous insulators on silicon, germanium and other cubic channels", "design": {"channel": "Si", "host": "Sc", "guest": "Si", "share": 0.2, "nitrogen": 0}, "what": "one periodic stack of amorphous Sc₀.₈Si₀.₂O₁.₆ and Si(001), with two interfaces", "formula": "Sc36O88Si97", "method": "A stack is periodic, with two abrupt interfaces on Si(001), and has no native oxide, interlayer, hydrogen or fixed charge. The insulator has just enough extra anions to take the electrons of the faces' cut bonds. The insulator was melted and quenched between the faces by the learned potential PET-MAD, with every mass set to 25 u, under restraints that keep the channel whole, its back bonds free of anions, the anions apart and the film unpolarised. Then r²SCAN relaxed it for up to about eight steps at one k-point, with the channel's inner planes held, and lined up the two sides by the potentials at their atoms. The insulator's edges are medians over 6 cells of the glass alone, which PET-MAD quenched and r²SCAN relaxed. They are from PBE0 with 1/ε∞ of exact exchange, in one snapshot of PET-MAD's zero-point and 300 K vibrations. The channel's edges are HSE06's at r²SCAN's lattice, with the valence edge raised as spin–orbit coupling raises r²SCAN's. The code is our DFT code, but for the channel's lattice and spin–orbit shift and the glass's ε∞, which are VASP's.", "check_against_measurements": {"summary": "This method failed its check, against internal photoemission from one group on 12 channels and photoemission from seven groups on silicon. Between channels, a change in the insulator's conduction edge over the channel's valence edge was 0.68 eV off (root mean square), where 0.5 was allowed and predicting no change gives 0.70. A change of insulator was 0.69 eV off for electrons, against 0.64, and 0.87 for holes, against 0.92. Without silica, both were about twice as far off as predicting no change. Against internal photoemission, the conduction edges of insulators other than silica lay 0.5 eV too low on silicon, on average, and 0.5 eV too high on germanium. Barriers for holes were 0.7 eV too high on average, and Al₂O₃'s and HfO₂'s on silicon 0.9 to 2.3 eV too high. Nine of the alloy channels weren't compared, SiGe among them. The channel's gap, which the barrier for electrons subtracts, is unchecked, as are the density, the permittivity and the bonds.", "properties": {}}, "caveats": ["The potential feels no long-range field, and it sets where the ions near the interface end up, and so the interface's dipole. Melting eight pairs again in r²SCAN moved their mean barriers by up to 0.7 eV, and the standard errors leave that out.", "A stack has a gap if r²SCAN gives it over 0.3 eV at its one k-point. The others are averaged in, and the mean is unsound if they are the majority.", "By our own rule, a cell is partly crystallised if its cations' strongest Bragg peak is over half a perfect crystal's. Glassy ones have 0.15 to 0.4 of it, and some lie between.", "The hybrid's gaps of these glasses can miss those of real films by about 2 eV either way. Silica's is 9.9 eV against a measured 8.9 (Afanas'ev and Stesmans, 2000)."], "against_photoemission": "This very pair wasn't compared. In the check's Sc₂O₃ on Si, the insulator's conduction edge over the channel's valence edge is 0.33 eV below one group's measured value, and the barrier for holes is 0.51 eV above what follows from that group's gap of the insulator. This design may miss by another amount.", "this_stack": {"electron_barrier_ev": 1.954, "hole_barrier_ev": 3.416, "r2scan_gap_at_one_k_point_ev": 1.056}, "mean_of_all_stacks": {"electron_barrier_ev": 2.011, "hole_barrier_ev": 3.358, "percent_with_a_gap": 100.0}, "partly_crystallised": false, "strongest_bragg_peak_of_the_cations": 0.341, "mean_atom_of_the_channel_faces": {"bonds_to_insulator_anions": 2.0, "bonds_to_insulator_cations": 0.0, "bonds_along_the_face": 0.0, "share_with_under_four_bonds": 0.0}, "largest_force_left_ev_angstrom": 0.075, "quench_ps": 13.8, "structure_from_learned_potential": {"lattice_angstrom": [[10.88, 0.0, 0.0], [0.0, 10.88, 0.0], [0.0, 0.0, 30.844]], "sites_fractional": [["Si", 0.016, 0.0168, 0.4408], ["Si", 0.2256, 0.2272, 0.4492], ["Si", 0.0126, 0.5317, 0.446], ["Si", 0.2257, 0.7331, 0.4461], ["Si", 0.5095, 0.017, 0.4428], ["Si", 0.7203, 0.2186, 0.4341], ["Si", 0.5336, 0.5008, 0.4436], ["Si", 0.7282, 0.7202, 0.4453], ["Si", 0.1203, 0.3754, 0.4043], ["Si", 0.3687, 0.1276, 0.3997], ["Si", 0.1249, 0.872, 0.398], ["Si", 0.3735, 0.616, 0.4047], ["Si", 0.6253, 0.3712, 0.3924], ["Si", 0.8756, 0.1195, 0.3959], ["Si", 0.6202, 0.8686, 0.4016], ["Si", 0.8718, 0.6257, 0.3978], ["Si", 0.9994, 0.2537, 0.3547], ["Si", 0.2496, 0.9994, 0.3539], ["Si", 0.9981, 0.7504, 0.3533], ["Si", 0.2485, 0.4964, 0.3568], ["Si", 0.4927, 0.2471, 0.3524], ["Si", 0.7457, 0.9922, 0.3542], ["Si", 0.495, 0.7445, 0.3562], ["Si", 0.7531, 0.4996, 0.3519], ["Si", 0.125, 0.125, 0.3086], ["Si", 0.375, 0.375, 0.3086], ["Si", 0.125, 0.625, 0.3086], ["Si", 0.375, 0.875, 0.3086], ["Si", 0.625, 0.125, 0.3086], ["Si", 0.875, 0.375, 0.3086], ["Si", 0.625, 0.625, 0.3086], ["Si", 0.875, 0.875, 0.3086], ["Si", 0.0, 0.0, 0.2646], ["Si", 0.25, 0.25, 0.2646], ["Si", 0.0, 0.5, 0.2646], ["Si", 0.25, 0.75, 0.2646], ["Si", 0.5, 0.0, 0.2646], ["Si", 0.75, 0.25, 0.2646], ["Si", 0.5, 0.5, 0.2646], ["Si", 0.75, 0.75, 0.2646], ["Si", 0.125, 0.375, 0.2205], ["Si", 0.375, 0.125, 0.2205], ["Si", 0.125, 0.875, 0.2205], ["Si", 0.375, 0.625, 0.2205], ["Si", 0.625, 0.375, 0.2205], ["Si", 0.875, 0.125, 0.2205], ["Si", 0.625, 0.875, 0.2205], ["Si", 0.875, 0.625, 0.2205], ["Si", 0.0, 0.25, 0.1764], ["Si", 0.25, 0.0, 0.1764], ["Si", 0.0, 0.75, 0.1764], ["Si", 0.25, 0.5, 0.1764], ["Si", 0.5, 0.25, 0.1764], ["Si", 0.75, 0.0, 0.1764], ["Si", 0.5, 0.75, 0.1764], ["Si", 0.75, 0.5, 0.1764], ["Si", 0.125, 0.125, 0.1323], ["Si", 0.375, 0.375, 0.1323], ["Si", 0.125, 0.625, 0.1323], ["Si", 0.375, 0.875, 0.1323], ["Si", 0.625, 0.125, 0.1323], ["Si", 0.875, 0.375, 0.1323], ["Si", 0.625, 0.625, 0.1323], ["Si", 0.875, 0.875, 0.1323], ["Si", 0.0014, 0.9973, 0.0872], ["Si", 0.2563, 0.2437, 0.0873], ["Si", 0.9997, 0.4981, 0.088], ["Si", 0.2539, 0.7502, 0.0883], ["Si", 0.4941, 0.0032, 0.0872], ["Si", 0.751, 0.2529, 0.0877], ["Si", 0.51, 0.4879, 0.0899], ["Si", 0.7555, 0.7487, 0.0881], ["Si", 0.1248, 0.3662, 0.0467], ["Si", 0.3748, 0.123, 0.0369], ["Si", 0.1357, 0.88, 0.0421], ["Si", 0.385, 0.6134, 0.0504], ["Si", 0.6309, 0.3741, 0.0398], ["Si", 0.875, 0.1273, 0.0451], ["Si", 0.6288, 0.8798, 0.0479], ["Si", 0.8796, 0.6238, 0.0417], ["Si", 0.0121, 0.2364, 0.0002], ["Si", 0.221, 0.0255, 0.9899], ["Si", 0.0414, 0.7217, 0.0038], ["Si", 0.2475, 0.5005, 0.0079], ["Si", 0.5284, 0.2272, 0.9949], ["Si", 0.7331, 0.019, 0.0028], ["Si", 0.5245, 0.7281, 0.011], ["Si", 0.7332, 0.526, 0.9957], ["O", 0.1156, 0.6345, 0.459], ["O", 0.9433, 0.3318, 0.7527], ["Si", 0.676, 0.6834, 0.6146], ["Sc", 0.5609, 0.7365, 0.7608], ["O", 0.6196, 0.8092, 0.8187], ["O", 0.9963, 0.8216, 0.5646], ["O", 0.8768, 0.0543, 0.6973], ["O", 0.9646, 0.8468, 0.659], ["Sc", 0.3139, 0.6914, 0.8398], ["O", 0.6204, 0.0276, 0.8649], ["O", 0.5422, 0.8125, 0.8998], ["O", 0.1191, 0.241, 0.6193], ["Sc", 0.8025, 0.9926, 0.7568], ["O", 0.696, 0.3812, 0.7037], ["Sc", 0.0686, 0.9584, 0.7009], ["O", 0.1209, 0.1187, 0.4543], ["O", 0.1469, 0.1374, 0.7012], ["O", 0.2806, 0.466, 0.9577], ["O", 0.7361, 0.7862, 0.6464], ["O", 0.9559, 0.3006, 0.9579], ["O", 0.4417, 0.618, 0.7182], ["O", 0.9708, 0.6337, 0.8106], ["O", 0.6604, 0.0453, 0.6455], ["O", 0.7541, 0.3786, 0.7949], ["O", 0.9463, 0.8467, 0.7448], ["Sc", 0.3425, 0.5064, 0.7614], ["O", 0.4563, 0.6123, 0.8053], ["Sc", 0.3341, 0.9141, 0.5314], ["O", 0.7119, 0.5796, 0.8493], ["O", 0.1289, 0.4294, 0.6937], ["O", 0.4692, 0.9639, 0.5826], ["Sc", 0.3103, 0.9705, 0.7885], ["O", 0.3836, 0.1558, 0.7878], ["O", 0.2397, 0.9843, 0.9405], ["O", 0.6273, 0.6121, 0.4575], ["O", 0.2576, 0.5269, 0.8738], ["O", 0.6373, 0.5577, 0.6417], ["O", 0.6333, 0.6424, 0.9867], ["Sc", 0.0118, 0.0053, 0.5441], ["Sc", 0.8865, 0.3734, 0.9057], ["O", 0.4532, 0.84, 0.6596], ["Sc", 0.3947, 0.417, 0.9037], ["O", 0.7969, 0.7519, 0.4904], ["O", 0.399, 0.347, 0.6922], ["Sc", 0.585, 0.2134, 0.8902], ["O", 0.4805, 0.5971, 0.9155], ["Si", 0.4291, 0.7365, 0.9237], ["O", 0.5575, 0.3856, 0.8701], ["Sc", 0.8972, 0.6867, 0.5356], ["O", 0.9883, 0.9875, 0.8877], ["Sc", 0.8954, 0.3497, 0.5224], ["Si", 0.2934, 0.2218, 0.8255], ["O", 0.6194, 0.1188, 0.4506], ["Sc", 0.7341, 0.1995, 0.6784], ["O", 0.8981, 0.2679, 0.6525], ["Sc", 0.8093, 0.7255, 0.8236], ["O", 0.6898, 0.8641, 0.7284], ["O", 0.5542, 0.7371, 0.5913], ["Si", 0.8781, 0.2947, 0.7991], ["Sc", 0.5346, 0.1421, 0.5971], ["O", 0.2617, 0.2656, 0.4981], ["O", 0.1935, 0.0259, 0.5502], ["Sc", 0.1228, 0.7865, 0.6152], ["O", 0.2898, 0.747, 0.9059], ["Sc", 0.0898, 0.7456, 0.777], ["Si", 0.5521, 0.8963, 0.8538], ["Sc", 0.5529, 0.9703, 0.6957], ["O", 0.4501, 0.9764, 0.4876], ["Sc", 0.8132, 0.4756, 0.7391], ["O", 0.725, 0.632, 0.7552], ["O", 0.2109, 0.6017, 0.7963], ["Sc", 0.0339, 0.275, 0.6975], ["Sc", 0.7446, 0.4209, 0.6099], ["O", 0.6445, 0.119, 0.7328], ["Sc", 0.2941, 0.2106, 0.6631], ["O", 0.3604, 0.2032, 0.6023], ["O", 0.3115, 0.7919, 0.5873], ["O", 0.7135, 0.4107, 0.5455], ["O", 0.4362, 0.875, 0.7465], ["O", 0.7674, 0.4955, 0.9446], ["O", 0.1142, 0.1314, 0.9889], ["Sc", 0.675, 0.632, 0.9065], ["O", 0.0296, 0.7479, 0.9515], ["O", 0.9189, 0.0845, 0.5996], ["Sc", 0.1581, 0.5941, 0.9248], ["O", 0.4076, 0.9033, 0.8403], ["O", 0.1674, 0.6608, 0.717], ["Sc", 0.4873, 0.2238, 0.7387], ["O", 0.4341, 0.7829, 0.9734], ["O", 0.8016, 0.7586, 0.8912], ["O", 0.2287, 0.3463, 0.8064], ["O", 0.2101, 0.095, 0.8345], ["O", 0.4952, 0.2805, 0.9468], ["O", 0.5696, 0.2138, 0.54], ["Sc", 0.8316, 0.9611, 0.6392], ["Sc", 0.3095, 0.7933, 0.703], ["Si", 0.6249, 0.3274, 0.5148], ["O", 0.1828, 0.8323, 0.8295], ["O", 0.8013, 0.9488, 0.9642], ["O", 0.9538, 0.9754, 0.4858], ["O", 0.6411, 0.282, 0.6271], ["Sc", 0.0958, 0.4827, 0.8339], ["O", 0.8528, 0.148, 0.8], ["Sc", 0.8272, 0.0574, 0.8567], ["O", 0.9594, 0.3416, 0.8402], ["Si", 0.9749, 0.2331, 0.6027], ["O", 0.0245, 0.5065, 0.8969], ["O", 0.1011, 0.6187, 0.6362], ["Si", 0.4453, 0.8327, 0.6069], ["Sc", 0.2198, 0.2064, 0.5581], ["O", 0.2651, 0.7941, 0.4909], ["O", 0.1933, 0.8926, 0.7464], ["O", 0.7669, 0.2241, 0.8895], ["O", 0.4971, 0.3989, 0.7652], ["Sc", 0.5987, 0.4707, 0.8159], ["O", 0.0171, 0.2127, 0.5449], ["O", 0.3665, 0.2512, 0.8706], ["Sc", 0.5341, 0.4711, 0.6905], ["O", 0.1999, 0.884, 0.6619], ["O", 0.9366, 0.5817, 0.7013], ["O", 0.4228, 0.1053, 0.6917], ["Sc", 0.9082, 0.8618, 0.9247], ["O", 0.749, 0.2843, 0.4828], ["Si", 0.0852, 0.5701, 0.6852], ["Sc", 0.8399, 0.7511, 0.7034], ["O", 0.9141, 0.3695, 0.5856], ["O", 0.8299, 0.9163, 0.8171], ["O", 0.9506, 0.5082, 0.4954], ["O", 0.5279, 0.4098, 0.487], ["O", 0.7835, 0.63, 0.5826], ["O", 0.6304, 0.1179, 0.984], ["Sc", 0.1725, 0.9639, 0.8789], ["O", 0.1446, 0.6103, 0.9961]]}, "structure_after_r2scan": {"lattice_angstrom": [[10.88, 0.0, 0.0], [0.0, 10.88, 0.0], [0.0, 0.0, 30.844]], "sites_fractional": [["Si", 0.0158, 0.0218, 0.4384], ["Si", 0.2242, 0.2327, 0.4467], ["Si", 0.012, 0.5394, 0.4425], ["Si", 0.2257, 0.7399, 0.4439], ["Si", 0.5076, 0.0215, 0.441], ["Si", 0.7168, 0.2242, 0.4334], ["Si", 0.5344, 0.5083, 0.4415], ["Si", 0.7295, 0.7268, 0.4412], ["Si", 0.1192, 0.3794, 0.4032], ["Si", 0.368, 0.1326, 0.3987], ["Si", 0.1243, 0.8759, 0.3966], ["Si", 0.3741, 0.6212, 0.4043], ["Si", 0.6237, 0.3752, 0.3914], ["Si", 0.8743, 0.1257, 0.3955], ["Si", 0.6187, 0.8737, 0.4003], ["Si", 0.8716, 0.6304, 0.3951], ["Si", 0.0005, 0.2555, 0.3539], ["Si", 0.2507, 0.0018, 0.3532], ["Si", 0.0002, 0.7528, 0.3519], ["Si", 0.2498, 0.4996, 0.3563], ["Si", 0.4937, 0.2481, 0.3515], ["Si", 0.7464, 0.9952, 0.3537], ["Si", 0.4964, 0.7464, 0.3554], ["Si", 0.7537, 0.5004, 0.3509], ["Si", 0.125, 0.125, 0.3086], ["Si", 0.375, 0.375, 0.3086], ["Si", 0.125, 0.625, 0.3086], ["Si", 0.375, 0.875, 0.3086], ["Si", 0.625, 0.125, 0.3086], ["Si", 0.875, 0.375, 0.3086], ["Si", 0.625, 0.625, 0.3086], ["Si", 0.875, 0.875, 0.3086], ["Si", 0.0, 0.0, 0.2646], ["Si", 0.25, 0.25, 0.2646], ["Si", 0.0, 0.5, 0.2646], ["Si", 0.25, 0.75, 0.2646], ["Si", 0.5, 0.0, 0.2646], ["Si", 0.75, 0.25, 0.2646], ["Si", 0.5, 0.5, 0.2646], ["Si", 0.75, 0.75, 0.2646], ["Si", 0.125, 0.375, 0.2205], ["Si", 0.375, 0.125, 0.2205], ["Si", 0.125, 0.875, 0.2205], ["Si", 0.375, 0.625, 0.2205], ["Si", 0.625, 0.375, 0.2205], ["Si", 0.875, 0.125, 0.2205], ["Si", 0.625, 0.875, 0.2205], ["Si", 0.875, 0.625, 0.2205], ["Si", 0.0, 0.25, 0.1764], ["Si", 0.25, 0.0, 0.1764], ["Si", 0.0, 0.75, 0.1764], ["Si", 0.25, 0.5, 0.1764], ["Si", 0.5, 0.25, 0.1764], ["Si", 0.75, 0.0, 0.1764], ["Si", 0.5, 0.75, 0.1764], ["Si", 0.75, 0.5, 0.1764], ["Si", 0.125, 0.125, 0.1323], ["Si", 0.375, 0.375, 0.1323], ["Si", 0.125, 0.625, 0.1323], ["Si", 0.375, 0.875, 0.1323], ["Si", 0.625, 0.125, 0.1323], ["Si", 0.875, 0.375, 0.1323], ["Si", 0.625, 0.625, 0.1323], ["Si", 0.875, 0.875, 0.1323], ["Si", 0.0004, 0.9974, 0.0869], ["Si", 0.2558, 0.2435, 0.0873], ["Si", 0.9994, 0.4985, 0.0875], ["Si", 0.2534, 0.7502, 0.0879], ["Si", 0.4947, 0.0023, 0.087], ["Si", 0.752, 0.2522, 0.0872], ["Si", 0.5089, 0.4897, 0.0895], ["Si", 0.7546, 0.7491, 0.0873], ["Si", 0.1242, 0.3654, 0.0464], ["Si", 0.3736, 0.1222, 0.0368], ["Si", 0.1339, 0.8796, 0.0413], ["Si", 0.3846, 0.615, 0.0491], ["Si", 0.6312, 0.3755, 0.0394], ["Si", 0.8742, 0.1257, 0.0435], ["Si", 0.6273, 0.8793, 0.0462], ["Si", 0.8789, 0.6242, 0.0401], ["Si", 0.0143, 0.2341, 0.9995], ["Si", 0.2202, 0.0231, 0.9901], ["Si", 0.042, 0.7215, 0.0022], ["Si", 0.2462, 0.4999, 0.0075], ["Si", 0.5268, 0.2288, 0.996], ["Si", 0.7295, 0.0203, 0.0007], ["Si", 0.523, 0.7285, 0.0085], ["Si", 0.7315, 0.5267, 0.994], ["O", 0.1161, 0.6401, 0.4562], ["O", 0.9317, 0.3453, 0.7522], ["Si", 0.6807, 0.714, 0.6085], ["Sc", 0.5537, 0.7477, 0.7573], ["O", 0.6163, 0.8254, 0.8137], ["O", 0.0012, 0.8347, 0.5602], ["O", 0.8736, 0.1053, 0.6984], ["O", 0.9645, 0.8882, 0.6546], ["Sc", 0.3038, 0.676, 0.8365], ["O", 0.6152, 0.0274, 0.8651], ["O", 0.5403, 0.8051, 0.8958], ["O", 0.0997, 0.2509, 0.6183], ["Sc", 0.811, 0.0085, 0.7557], ["O", 0.6937, 0.4248, 0.707], ["Sc", 0.0771, 0.9724, 0.6995], ["O", 0.1233, 0.1211, 0.4512], ["O", 0.1373, 0.1545, 0.6996], ["O", 0.277, 0.4626, 0.957], ["O", 0.7432, 0.8168, 0.6393], ["O", 0.9573, 0.2991, 0.9572], ["O", 0.4505, 0.6343, 0.7112], ["O", 0.9376, 0.6351, 0.7944], ["O", 0.6493, 0.0885, 0.6454], ["O", 0.7415, 0.3951, 0.7939], ["O", 0.9466, 0.8709, 0.7396], ["Sc", 0.3411, 0.5236, 0.7493], ["O", 0.4456, 0.6307, 0.7971], ["Sc", 0.3253, 0.9292, 0.5286], ["O", 0.6847, 0.5974, 0.8427], ["O", 0.1084, 0.429, 0.6858], ["O", 0.4589, 0.9955, 0.5822], ["Sc", 0.302, 0.9621, 0.7894], ["O", 0.3622, 0.1463, 0.7877], ["O", 0.241, 0.9749, 0.9412], ["O", 0.6315, 0.6171, 0.4545], ["O", 0.2584, 0.517, 0.8724], ["O", 0.6463, 0.5892, 0.6364], ["O", 0.6313, 0.6424, 0.9836], ["Sc", 0.0028, 0.0191, 0.5423], ["Sc", 0.8824, 0.3712, 0.9063], ["O", 0.4551, 0.8653, 0.6571], ["Sc", 0.3932, 0.4098, 0.9053], ["O", 0.801, 0.7654, 0.4852], ["O", 0.3828, 0.3837, 0.6961], ["Sc", 0.5817, 0.2098, 0.8928], ["O", 0.4735, 0.5937, 0.9131], ["Si", 0.425, 0.7341, 0.9209], ["O", 0.5578, 0.3861, 0.8721], ["Sc", 0.9031, 0.702, 0.5299], ["O", 0.984, 0.9737, 0.8869], ["Sc", 0.8902, 0.3648, 0.5186], ["Si", 0.2864, 0.1993, 0.8312], ["O", 0.6181, 0.1225, 0.4493], ["Sc", 0.7133, 0.2417, 0.6822], ["O", 0.8692, 0.2973, 0.6454], ["Sc", 0.7955, 0.7388, 0.8205], ["O", 0.6981, 0.9059, 0.719], ["O", 0.5566, 0.7698, 0.5869], ["Si", 0.8618, 0.3065, 0.7979], ["Sc", 0.5147, 0.1725, 0.6006], ["O", 0.2571, 0.273, 0.4959], ["O", 0.1849, 0.0425, 0.548], ["Sc", 0.1178, 0.8054, 0.6128], ["O", 0.2851, 0.7443, 0.9025], ["Sc", 0.0835, 0.7351, 0.7723], ["Si", 0.5465, 0.8979, 0.8523], ["Sc", 0.5418, 0.0036, 0.6951], ["O", 0.4475, 0.9838, 0.4861], ["Sc", 0.8248, 0.5173, 0.7457], ["O", 0.7254, 0.6726, 0.7476], ["O", 0.1963, 0.5819, 0.7934], ["Sc", 0.004, 0.2736, 0.695], ["Sc", 0.7495, 0.4454, 0.6079], ["O", 0.6172, 0.1558, 0.7311], ["Sc", 0.2716, 0.2508, 0.6622], ["O", 0.3421, 0.24, 0.6019], ["O", 0.3127, 0.8127, 0.5853], ["O", 0.7113, 0.4215, 0.5447], ["O", 0.4358, 0.8917, 0.7429], ["O", 0.7648, 0.4945, 0.9425], ["O", 0.1152, 0.1305, 0.9853], ["Sc", 0.6675, 0.6282, 0.9033], ["O", 0.0297, 0.7459, 0.9493], ["O", 0.9004, 0.1082, 0.5958], ["Sc", 0.1561, 0.5887, 0.9239], ["O", 0.4022, 0.899, 0.8393], ["O", 0.1827, 0.6508, 0.7133], ["Sc", 0.454, 0.2406, 0.7402], ["O", 0.4335, 0.782, 0.97], ["O", 0.798, 0.7534, 0.8882], ["O", 0.1966, 0.3101, 0.818], ["O", 0.2107, 0.07, 0.8406], ["O", 0.4908, 0.2836, 0.9481], ["O", 0.5617, 0.2321, 0.5426], ["Sc", 0.8209, 0.0018, 0.642], ["Sc", 0.3148, 0.8018, 0.6995], ["Si", 0.6198, 0.3392, 0.5148], ["O", 0.1743, 0.8131, 0.8261], ["O", 0.7913, 0.9524, 0.96], ["O", 0.9531, 0.9839, 0.4838], ["O", 0.6092, 0.337, 0.6337], ["Sc", 0.1036, 0.4566, 0.8348], ["O", 0.8359, 0.1598, 0.7998], ["Sc", 0.8252, 0.0606, 0.8572], ["O", 0.9414, 0.348, 0.8398], ["Si", 0.9601, 0.2543, 0.5988], ["O", 0.0249, 0.5016, 0.8955], ["O", 0.0976, 0.6365, 0.6335], ["Si", 0.445, 0.8606, 0.6046], ["Sc", 0.2074, 0.2232, 0.556], ["O", 0.2604, 0.8049, 0.4887], ["O", 0.1923, 0.886, 0.7443], ["O", 0.7642, 0.2217, 0.8899], ["O", 0.4551, 0.3964, 0.7754], ["Sc", 0.5801, 0.4673, 0.816], ["O", 0.0082, 0.229, 0.5418], ["O", 0.3757, 0.2367, 0.8714], ["Sc", 0.5427, 0.4832, 0.6777], ["O", 0.202, 0.8922, 0.6607], ["O", 0.9415, 0.607, 0.6999], ["O", 0.4052, 0.1376, 0.686], ["Sc", 0.9, 0.8549, 0.9247], ["O", 0.7411, 0.2916, 0.4824], ["Si", 0.0839, 0.5761, 0.6812], ["Sc", 0.8357, 0.7765, 0.6988], ["O", 0.9172, 0.3965, 0.5807], ["O", 0.8293, 0.926, 0.8145], ["O", 0.9463, 0.5208, 0.4917], ["O", 0.525, 0.4203, 0.4857], ["O", 0.7831, 0.6538, 0.5758], ["O", 0.6279, 0.121, 0.9815], ["Sc", 0.1701, 0.9367, 0.8821], ["O", 0.1444, 0.6096, 0.9942]]}, "definitions": "The barrier for holes is the channel's valence edge less the insulator's, and that for electrons is the insulator's conduction edge less the channel's. By our own rule, the glass's valence edge passes over one filled level for every 20 anions, which in oxides usually puts it 0.2 to 0.7 eV under the highest, and with nitrogen can put it further. Its conduction edge passes over up to as many empty levels that are spread over fewer than ten atoms.", "run_times": ["r²SCAN and HSE06 on the channel's crystal in our DFT code (8 atoms): 26 s on 16 vCPUs (Intel Xeon).", "melt, quench and vibrations of the glass with PET-MAD, 6 runs (104 atoms): 2,207 to 3,698 s each on 4 vCPUs (AMD EPYC).", "r²SCAN relaxation of the glass in our DFT code, 6 runs (104 atoms): 106 to 353 s each on 16 vCPUs (AMD EPYC, Intel Xeon).", "levels of the glass in our DFT code, once with HSE06 and twice with dielectric-dependent PBE0, 6 runs (104 atoms): 241 to 476 s each on 16 vCPUs (AMD EPYC, Intel Xeon).", "melt and quench of the insulator on the channel with PET-MAD, 10 runs (221 atoms): 1,011 to 1,446 s each on 16 vCPUs (AMD EPYC).", "r²SCAN relaxation of the stack in our DFT code, 10 runs (221 atoms): 116 to 209 s each on 16 vCPUs (Intel Xeon)."]}